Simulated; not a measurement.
{"formula": "C10H11NO2", "space_group": "P2_1", "property": "relaxed structure and formation energy", "method": {"name": "r²SCAN+rVV10", "program": "dft", "known_error": "On molecular and organic crystals with hydrogen in our tests, none with a Hubbard U, it put 14 formation energies 0.1 eV per atom below their measured enthalpies, and made volumes 5% too small, on average. Its competing phases and elements may have used any of our builds. Put on one zero, their energies agreed within 0.13 meV per atom in nine of ten, but about one magnetic run in fifty ended in another state."}, "notes": ["The hull is built from a list of measured and predicted phases of these elements, in the same method. Most of those were relaxed by a learned potential and then loosely by DFT, which in a few left the potential's cell as it was.", "The formation energy leaves out zero-point energy, which matters with so much hydrogen.", "The cohesive energy is relative to free atoms, and not to free molecules.", "An organic compound can lie far above the hull and still keep, since its bonds change only over high barriers.", "The groups are judged by their atoms' distances, and leave out bonds to metals.", "A label such as C1 counts that element's sites, in the structure's order.", "The formation energy is relative to graphite, H₂ molecules, O₂ molecules and N₂ molecules.", "Our list of phases has no other structure of this formula, so none was compared.", "In a crystal of molecules, the gap in r²SCAN+rVV10 was typically 35 to 45% narrower than by G₀W₀ in our tests."], "values": {"formation_energy_eV_per_atom": -0.178, "energy_above_hull_meV_per_atom": 206, "cohesive_energy_eV_per_atom": 4.9, "band_gap_eV": 3.57, "gap_is_direct": false, "least_direct_gap_eV": 3.62, "density_g_per_cm3": 1.42, "volume_Å3_per_atom": 8.61, "magnetic_order": "none", "covalent_groups_of_non_metals_per_formula_unit": {"C10H11NO2": 1}, "dimensions_of_bonding": 0, "is_polar": true, "nearest_neighbours_Å": {"C–H": 1.09, "C–N": 1.15, "C–O": 1.24, "C–C": 1.36}, "neighbours": {"C1, C3, C7, C9 and C10": "2 H at 1.09 to 1.10 Å (107 to 108° apart) and 2 C at 1.45 to 1.54 Å (C–C–C 102 to 114°)", "C2": "1 N at 1.15 Å and 1 C at 1.45 Å (N–C–C 179°)", "C4": "1 H at 1.09 Å, 1 O at 1.47 Å and 2 C at 1.52 and 1.54 Å", "C5": "3 C (1 at 1.36, 1 at 1.43 and 1 at 1.50 Å)", "C6 and C8": "1 O at 1.24 to 1.34 Å and 2 C at 1.36 to 1.51 Å", "H1, H2, H3, H4, H5, H6, H7, H8, H9, H10 and H11": "1 C at 1.09 to 1.10 Å", "O1": "1 C at 1.24 Å", "O2": "2 C at 1.34 and 1.47 Å (108° apart)", "N": "1 C at 1.15 Å"}, "lowest_mixture_of_other_formulas": [{"formula": "C", "share_of_atoms": 0.375}, {"formula": "NH3·H2O", "space_group": "Pbca", "share_of_atoms": 0.292, "formation_energy_eV_per_atom": -0.675}, {"formula": "CH4", "space_group": "I-43m", "share_of_atoms": 0.208, "formation_energy_eV_per_atom": -0.258, "structure_is_from": "the Materials Project"}, {"formula": "H2O", "space_group": "R-3", "share_of_atoms": 0.125, "formation_energy_eV_per_atom": -1.067, "structure_is_from": "the Materials Project"}], "energy_above_that_mixture_meV_per_atom": 206}, "measured": ["Measured at an unlisted temperature: a = 8.411 Å, b = 5.632 Å, c = 10.022 Å and β = 107.78° (Devi et al., Organic & biomolecular chemistry, 2011; COD 7152008). The relaxed volume is 8.6% smaller. In the measured cell, the relaxed fractional coordinates put every atom but H within 0.14 Å of its measured place, and every H within 0.30 Å. A measured place of H is often rough, above all where it was found with X-rays, which hardly see H and put it too near the atom that it is bonded to.", "Measured: volume 9.42 Å³/atom (293 K, diffraction).", "Measured: volume 9.69 Å³/atom (296 K, diffraction)."], "structure": {"cell": {"a": 8.286, "b": 5.482, "c": 9.58, "beta": 108.26}, "sites": [["C", "2a", 0.0481, 0.0066, 0.2956], ["C", "2a", 0.0609, 0.7622, 0.3553], ["C", "2a", 0.1538, 0.8554, 0.0854], ["C", "2a", 0.1686, 0.0474, 0.2059], ["C", "2a", 0.3183, 0.7197, 0.1448], ["C", "2a", 0.3756, 0.509, 0.0864], ["C", "2a", 0.3776, 0, 0.6735], ["C", "2a", 0.4179, 0.8367, 0.266], ["C", "2a", 0.406, 0.2706, 0.6487], ["C", "2a", 0.4434, 0.9304, 0.8361], ["H", "2a", 0.0416, 0.7414, 0.0704], ["H", "2a", 0.0818, 0.5322, 0.7787], ["H", "2a", 0.0712, 0.1396, 0.3844], ["H", "2a", 0.1433, 0.9408, -0.0205], ["H", "2a", 0.1528, 0.2338, 0.1649], ["H", "2a", 0.2424, 0.9576, 0.6296], ["H", "2a", 0.3195, 0.3848, 0.687], ["H", "2a", 0.3667, 0.0227, 0.8953], ["H", "2a", 0.3807, 0.3126, 0.5325], ["H", "2a", 0.4335, 0.7344, 0.8519], ["H", "2a", 0.443, 0.8907, 0.6123], ["O", "2a", 0.2853, 0.4009, 0.9756], ["O", "2a", 0.3448, 0.0313, 0.3054], ["N", "2a", 0.0727, 0.5664, 0.4019]], "relaxed_in": "r²SCAN+rVV10", "before_relaxation": {"source": "a measured one from the Crystallography Open Database", "space_group": "P2_1", "cell": {"a": 8.411, "b": 5.632, "c": 10.022, "beta": 107.78}, "sites": [["C", "2a", 0.0481, 0, 0.2963], ["C", "2a", 0.0628, 0.7601, 0.3535], ["C", "2a", 0.1551, 0.8601, 0.0942], ["C", "2a", 0.168, 0.0431, 0.2116], ["C", "2a", 0.3172, 0.7292, 0.1487], ["C", "2a", 0.3744, 0.5271, 0.0895], ["C", "2a", 0.3885, 0.0066, 0.6813], ["C", "2a", 0.4115, 0.8349, 0.2659], ["C", "2a", 0.4176, 0.2645, 0.6505], ["C", "2a", 0.4484, 0.9488, 0.8368], ["H", "2a", 0.0605, 0.7548, 0.0825], ["H", "2a", 0.0655, 0.5256, 0.7633], ["H", "2a", 0.0708, 0.1137, 0.3725], ["H", "2a", 0.1457, 0.9375, 0.0057], ["H", "2a", 0.1506, 0.2032, 0.1715], ["H", "2a", 0.2701, 0.972, 0.6446], ["H", "2a", 0.3365, 0.365, 0.6742], ["H", "2a", 0.3744, 0.0245, 0.8816], ["H", "2a", 0.4041, 0.2838, 0.5515], ["H", "2a", 0.4407, 0.7786, 0.8485], ["H", "2a", 0.4462, 0.9051, 0.633], ["O", "2a", 0.2874, 0.4262, 0.9833], ["O", "2a", 0.3391, 0.0224, 0.3074], ["N", "2a", 0.0746, 0.5732, 0.3972]]}}, "notes_on_the_results": {"notes": ["DFT reaches this structure both by itself and after a learned potential has taken the relaxation's first steps. No distortion of lower symmetry was looked for, except any that an order of spins or orbitals brings, so the crystal may be unstable against one.", "Its volume ends 9% smaller than in the measured structure from which it began. The calculation leaves out thermal and zero-point expansion.", "The strongest bonds, judged by their lengths, form separate C₁₀H₁₁O₂N groups, and the shortest contact between those is H–H at 2.20 Å. Between atoms other than H it is C–O at 3.20 Å.", "No moments survive from a start with parallel spins.", "The band gap is indirect, from Γ to a point near k = (0.5, 0.36, −0.5). The least direct gap lies at a point near k = (0.5, 0.31, −0.5). Here k is in the reciprocal axes of the conventional cell."]}, "run_times": {"relaxation_and_ground_state": ["The learned potential PET-MAD, first guess at the structure, which DFT may not use (48 atoms): 32 s on 4 vCPUs (AMD EPYC).", "r²SCAN+rVV10 single point, 2 runs (48 atoms, 24 k-points, spin-polarised): 15 to 16 s each on 16 vCPUs (AMD EPYC).", "r²SCAN+rVV10 relaxation, 4 runs (48 atoms): from 13 s (18 k-points, 5 steps) to 39 s (24 k-points, 13 steps) on 16 vCPUs (AMD EPYC), summing to 95 s.", "r²SCAN+rVV10 single point with band energies, 3 runs (48 atoms, 32 k-points): from 15 s (bands at 17 k-points) to 18 s (bands at 49 k-points) on 16 vCPUs (AMD EPYC), summing to 50 s.", "Together these used 49 vCPU-minutes."]}}